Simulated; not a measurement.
{"reaction": "[Cr(C₃H₂O₄)(H₂O)₄]⁺ ⇌ [Cr(C₃H₂O₄)(OH)(H₂O)₃] + H⁺", "what": "Loss of a proton from Cr(III) with 1 × malonate, at a net charge of +1", "ligand": {"name": "malonate", "as_a_neutral_molecule": "C₃H₄O₄", "SMILES_without_its_movable_protons,_and_with_its_donors_numbered": "[O-:1]C(=[O:2])CC([O-:3])=[O:4]"}, "about": "An equilibrium in water at 25 °C and infinite dilution, of the sort that decides what wet etches, cleans and polishes dissolve and keep in solution. A complex here has one central atom, and is given in its lowest form found, with whatever number of bound waters that has. Ions and ligands are crossed to fill series, so many of these species would really precipitate, polymerise or react further, or form too slowly to be seen, and none of that is considered.", "series": ["Loss of a proton from M(III) with 1 × malonate, at a net charge of +1", "Loss of a proton from Cr(III) with 1 × L, at a net charge of +1", "Loss of a proton from Cr(III) with n × malonate, at a net charge of +3 − 2n", "Loss of a proton from Cr(III) with 1 × malonate, at a net charge of q"], "method": {"solvent": "There are two models of the water, both inside a continuum. The fuller one gives each solute 12 explicit outer waters, beyond any that are bound to its centre. The other has no outer waters. The continuum has no hydrogen bonds, and hydrates small or highly charged ions too weakly, so without outer waters a reaction that neutralises charge is often too favourable by many powers of ten.", "structures": "The learned potential OrbMol-v2, with a cheap continuum and corrections from DFT, searched the number of bound waters, the donors, the protons' places, the shape and the conformation. The lowest forms were then relaxed in B3LYP-D4 by PySCF, in C-PCM water with SMD's radii, with def2-SVP on H to F, def2-TZVP on heavier atoms (less the main groups' f functions), and diffuse functions on N, chalcogens and halogens. They were ranked by their free energy in ωB97M-V, the main method, less 8 kJ/mol for each bound water, which is our estimate of its gain from outer waters. The lowest was given outer waters, as were any close second and any likely form with one or two more bound waters, which may last only among outer ones. The lowest of those was then taken, by that method and the potential's vibrations, or by DFT's own where those were in doubt. It's used in every method. The model with no outer waters uses the form from which that cluster was begun, which needn't be its own lowest. Except under its clusters, a species is described below as it is with no outer waters.", "outer_waters": "The learned potential searched about 250 arrangements of the outer waters on that form, and B3LYP-D4 relaxed the whole of the likeliest cluster in which the solute keeps its protons and ligands. Its vibrations are from one-sided differences of DFT's forces, less the potential's estimate of their anharmonic error. A solute X has the chemical potential of X(H₂O)₁₂, less that of (H₂O)₁₂ at a twelfth of the liquid's concentration. One minimum so stands for the liquid's many arrangements. Bound waters may come off as it relaxes, which leaves more than 12 outer ones, and those further ones are subtracted at water's own chemical potential. The solute's conformation isn't searched again among the waters, so it may keep an inner hydrogen bond that they would really open. A free ligand, or an ion with only water's ligands, usually has the mean of two or three independent searches. Any CCSD(T) value with outer waters is ωB97M-V's, plus what CCSD(T) changes in the reaction without them, in which each proton is for this counted as H₃O⁺ less H₂O. There is none if a species has another form among the waters.", "free_energies": "All methods share the terms for nuclear motion: a rigid rotor with B3LYP-D4's unscaled harmonic vibrations, from differences of its forces, with Grimme's free-rotor entropy for modes under about 100 cm⁻¹. Small imaginary wavenumbers, which waters' nearly free turns often give, count as real. The terms include the spin's multiplicity and the symmetry number, which for a complex and its clusters is that of its donors on the nearest ideal polyhedron, halved if it's chiral and its ligand isn't. A linear complex has the whole molecule's, if that is larger. Other forms, conformers and orbital degeneracy aren't counted. Solutes are at 1 mol/L, and water is the pure liquid.", "energies": "Final energies are single points by PySCF, in the def2-TZVPD basis with density fitting, in SMD's continuum of water at 25 °C, with SMD18's radii for Br and I and at least 2 Å for each metal. Elements past Kr have def2's scalar-relativistic core potentials, and there is no other relativity, no spin–orbit coupling and no counterpoise correction. The second continuum is C-PCM, with 1.2 times the van der Waals radii (1.32 Å for H, and at least 2.4 Å for metals) and no surface tensions. The values in a vacuum are on the same structures. There most ions with two or more negative charges don't bind their last electrons, which only the basis holds in. Open shells are unrestricted. Several fillings of the centre's open shell were tried where its levels lie close.", "water": "With outer waters, a water molecule's chemical potential is the step from (H₂O)₁₂ to (H₂O)₁₃, by the means of about 16 searches of each. Without them, it's that of one molecule in the continuum, at 55.34 mol/L.", "protons": "With outer waters, the proton's chemical potential is calculated, as the step from (H₂O)₁₂ to H⁺(H₂O)₁₂. Without them it isn't calculated: its hydration free energy is −1112.5 kJ/mol, which Tissandier and colleagues derived from measurements (as given by Kelly, Cramer and Truhlar, J. Phys. Chem. B 111, 408).", "properties": "Charges, spins and Wiberg's bond orders are of ωB97M-V's orbitals in SMD, in intrinsic atomic orbitals that are built on the free atoms' Hartree–Fock orbitals. The frontier levels are that calculation's too, where the lowest empty one is often a diffuse state, and the dipole is about the centre of mass.", "tests": "Of 464 species that were searched again with twice the starts, 13 came out over 14 kJ/mol lower with outer waters, which is 2.5 powers of ten in a constant, and 13 as much higher. The largest fall was 25 kJ/mol. Of 925 searches of outer waters on ions that had several, 1 ended over 25 kJ/mol above their middle one, or the lower of two. Such a stray is left out, but wouldn't be noticed in a complex with a ligand, which nearly always has only one. In 189 reactions with no outer waters, ωB97M-V/def2-QZVPPD was 2.9 kJ/mol from the main method on average (4.2% of their free energies' mean size). In 189 reactions with no outer waters, ωB97M-V by Psi4 was 0.9 kJ/mol from the main method on average (1.3% of their free energies' mean size).", "runs": "The runs below include those on rival forms, whose warnings needn't apply to the forms that are used."}, "results": [{"model": "with 12 outer waters", "equation": "[Cr(C₃H₂O₄)(H₂O)₄]⁺ ⇌ [Cr(C₃H₂O₄)(OH)(H₂O)₃] + H⁺", "known_error": "Against 183 pKa values of complexes and oxoacids that were measured, or follow from measured constants, ωB97M-V's values with 12 outer waters were 1.6 powers of ten off on average (26% of their mean size), with a mean error of −0.3. The other methods' average misses were: PBE0-D3(BJ) 2.2, r²SCAN-D4 2.6, CCSD(T) 2.1 (on 81). Between like-charged cases that differ only in the ion or the ligand, the 1548 changes were off by 55% of their measured mean size, and 90% of the 1221 of a power of ten or more had the right sign. Within one oxidation state, the 563 changes were off by 80% of their measured mean size, and 85% of the 362 of a power of ten or more had the right sign. The check of ωB97M-V, whose marks were 2 powers of ten, 50% and 85%, was missed. For the 50 with this case's charges, the mean error was −0.1, with a standard deviation of 2.5. For the 7 with this ion, the mean error was −0.6, with a standard deviation of 1.5. Too few have this ligand to give an error for those.", "scatter": "Independent searches of one solute's outer waters scatter by about 6 kJ/mol, which here is a standard deviation of about 1.4 in the value.", "pKa": {"ωB97M-V": 6.5, "PBE0-D3(BJ)": 6.6, "r²SCAN-D4": 5.7}, "agreement": "The 3 methods agree in sign, and span 0.9, or 14% of ωB97M-V's value. They share the structures and the model of the water, whose errors aren't in that spread."}, {"model": "with no outer waters", "equation": "[Cr(C₃H₂O₄)(H₂O)₄]⁺ ⇌ [Cr(C₃H₂O₄)(OH)(H₂O)₃] + H⁺", "known_error": "Against 184 pKa values of complexes and oxoacids that were measured, or follow from measured constants, ωB97M-V's values with no outer waters were 3.7 powers of ten off on average (61% of their mean size), with a mean error of −1.6. The other methods' average misses were: PBE0-D3(BJ) 3.7, r²SCAN-D4 3.6, LC-ωPBE-D3(BJ) 3.8, CCSD(T) 4.3 (on 98). Between like-charged cases that differ only in the ion or the ligand, the 1583 changes were off by 91% of their measured mean size, and 87% of the 1256 of a power of ten or more had the right sign. Within one oxidation state, the 564 changes were off by 118% of their measured mean size, and 85% of the 363 of a power of ten or more had the right sign. The check of ωB97M-V, whose marks were 2 powers of ten, 50% and 85%, was missed. For the 50 with this case's charges, the mean error was −2.6, with a standard deviation of 3.1. For the 7 with this ion, the mean error was −4.5, with a standard deviation of 3.0. Too few have this ligand to give an error for those.", "pKa": {"ωB97M-V": 0.5, "PBE0-D3(BJ)": 3.2, "r²SCAN-D4": 1.5, "LC-ωPBE-D3(BJ)": 3.3}, "agreement": "The 4 methods agree in sign, and span 2.8. They share the structures and the model of the water, whose errors aren't in that spread.", "in_another_continuum": {"ωB97M-V in C-PCM": -2.1}}], "free_energy's_parts_kJ_per_mol": {"ωB97M-V energy in a vacuum": 901.2, "ωB97M-V SMD solvation": 266.9, "the protons' cited hydration": -1112.5, "B3LYP-D4 nuclear motion, with spin and symmetry": -52.8, "total with no outer waters": 2.8, "ωB97M-V change to the model with outer waters": 34.1, "total with 12 outer waters": 36.9}, "species": [{"species": "[Cr(C₃H₂O₄)(H₂O)₄]⁺", "spin": "quartet", "spins_tried": ["quartet"], "ωB97M-V_⟨S²⟩": 3.766, "coordination_number": 6, "shape": "octahedral", "opposite_each_other": ["H₂O and H₂O", "H₂O and carboxyl O of C₃H₂O₄", "H₂O and carboxyl O of C₃H₂O₄"], "bonds_to_the_centre": [{"donor": "carboxyl O of C₃H₂O₄", "B3LYP-D4_lengths_Å": [1.906, 1.91], "ωB97M-V_bond_orders": [0.51, 0.51]}, {"donor": "H₂O", "B3LYP-D4_lengths_Å": [2.022, 2.028, 2.044, 2.054], "ωB97M-V_bond_orders": [0.33, 0.33, 0.29, 0.29]}], "ωB97M-V_charges_e": {"Cr": 1.56, "C₃H₂O₄": -1.32, "H₂O, on average": 0.19}, "ωB97M-V_spin_on_the_centre": 2.92, "most_positive_proton": {"on": "O", "ωB97M-V_charge_e": 0.449, "B3LYP-D4_bond_length_Å": 0.974}, "ωB97M-V_levels_eV": {"highest filled": -10.242, "lowest empty": 0.151}, "ωB97M-V_dipole_D": 21.82, "ωB97M-V_SMD_solvation_energy_kJ_per_mol": -495.0, "B3LYP-D4_zero_point_energy_kJ_per_mol": 410.3, "symmetry_number": 2, "searched": {"relaxations by the learned potential": 440, "constitutions ranked by DFT": 40, "forms that DFT began to relax": 6}, "other_forms": [{"form": "[Cr(C₃H₃O₄)(OH)(H₂O)₄]⁺", "spin": "quartet", "shape": "octahedral", "donors": {"carboxyl O of C₃H₃O₄": 1, "H₂O": 4, "OH": 1}, "the_ligands'_movable_protons_are_on": {"carboxyl O": 1}, "free_energy_above_it_with_no_outer_waters_kJ_per_mol": {"ωB97M-V": 32.6, "PBE0-D3(BJ)": 34.3, "r²SCAN-D4": 31.2, "LC-ωPBE-D3(BJ)": 38.3}}], "B3LYP-D4_harmonic_wavenumbers_cm⁻¹": "52 70 92 98 110 120 136 157 165 168 177 182 191 205 239 279 330 352 391 396 409 426 438 452 466 486 503 528 559 643 688 705 709 730 748 812 958 966 985 1171 1297 1308 1378 1388 1580 1583 1586 1591 1649 1678 3047 3164 3715 3718 3723 3726 3786 3793 3797 3799", "B3LYP-D4_atoms_Å": "Cr 0.000 0.000 0.000; O 0.263 -0.364 -1.852; C -0.519 -0.089 -2.859; O -0.265 -0.487 -3.996; C -1.735 0.787 -2.601; C -2.534 0.507 -1.337; O -1.879 0.244 -0.244; O -3.764 0.567 -1.354; H -1.355 1.820 -2.501; H -2.399 0.760 -3.471; O -0.245 -1.980 0.360; O 1.990 -0.284 0.423; O 0.377 1.966 -0.282; O -0.252 0.390 1.991; H -0.435 -2.522 -0.426; H -0.923 -2.211 1.020; H 2.617 0.318 -0.013; H 2.335 -1.183 0.286; H 0.887 2.203 -1.076; H 0.776 2.447 0.464; H -1.152 0.299 2.350; H 0.347 -0.048 2.620", "its_clusters_with_outer_waters": [{"hydrogen_bonds_given_to_the_outer_waters": 8, "hydrogen_bonds_taken_from_them": 4, "ωB97M-V_charge_on_them_e": 0.49, "B3LYP-D4_bonds_to_the_centre_Å": {"carboxyl O of C₃H₂O₄": [1.943, 1.953], "H₂O": [2.002, 2.005, 2.012, 2.025]}, "ωB97M-V_chemical_potential_less_that_with_no_outer_waters_kJ_per_mol": -73.7}], "the_first_cluster's_B3LYP-D4_atoms_Å": "Cr 0.000 0.000 0.000; O -0.282 -0.311 -1.907; C -1.390 -0.282 -2.575; O -1.462 -0.718 -3.733; C -2.609 0.354 -1.933; C -2.894 -0.021 -0.488; O -1.906 -0.211 0.312; O -4.072 -0.102 -0.104; H -2.427 1.445 -1.935; H -3.495 0.164 -2.547; O 0.291 -1.987 0.261; O 1.965 0.225 -0.334; O -0.220 1.974 -0.252; O 0.174 0.286 1.984; H 0.512 -2.491 -0.572; H -0.450 -2.472 0.743; H 2.491 0.780 0.301; H 2.512 -0.588 -0.552; H 0.042 2.301 -1.163; H 0.283 2.541 0.405; H -0.547 -0.149 2.521; H 1.034 0.082 2.441; O 2.593 -2.594 1.749; H 2.544 -3.473 2.156; H 1.724 -2.452 1.307; O 1.833 0.524 -3.519; H 1.190 0.069 -2.932; H 2.682 0.439 -3.061; O 1.207 3.469 1.407; H 2.003 2.900 1.535; H 0.807 3.550 2.286; O 0.476 2.802 -2.683; H 1.023 3.602 -2.668; H 1.056 2.093 -3.049; O -4.207 -0.057 2.640; H -4.199 -0.115 1.650; H -4.928 -0.638 2.924; O -1.593 -3.131 1.674; H -1.682 -2.441 2.377; H -1.286 -3.929 2.130; O -1.769 -0.963 3.339; H -2.683 -0.614 3.145; H -1.699 -1.025 4.304; O 3.393 -1.941 -0.882; H 2.703 -2.479 -1.335; H 3.398 -2.299 0.029; O 2.519 -0.306 3.164; H 2.648 -1.213 2.784; H 2.551 -0.396 4.128; O 3.275 1.671 1.502; H 3.188 1.007 2.229; H 4.218 1.872 1.414; O 1.177 -3.261 -1.910; H 0.981 -2.938 -2.832; H 1.159 -4.229 -1.949; O 0.709 -2.264 -4.376; H 1.428 -1.619 -4.482; H -0.083 -1.696 -4.199"}, {"species": "[Cr(C₃H₂O₄)(OH)(H₂O)₃]", "spin": "quartet", "spins_tried": ["quartet"], "ωB97M-V_⟨S²⟩": 3.769, "coordination_number": 6, "shape": "octahedral", "opposite_each_other": ["H₂O and OH", "H₂O and carboxyl O of C₃H₂O₄", "H₂O and carboxyl O of C₃H₂O₄"], "bonds_to_the_centre": [{"donor": "carboxyl O of C₃H₂O₄", "B3LYP-D4_lengths_Å": [1.933, 1.939], "ωB97M-V_bond_orders": [0.46, 0.45]}, {"donor": "OH", "B3LYP-D4_lengths_Å": [1.878], "ωB97M-V_bond_orders": [0.65]}, {"donor": "H₂O", "B3LYP-D4_lengths_Å": [2.075, 2.076, 2.113], "ωB97M-V_bond_orders": [0.27, 0.27, 0.23]}], "ωB97M-V_charges_e": {"Cr": 1.51, "C₃H₂O₄": -1.4, "H₂O, on average": 0.16, "OH": -0.58}, "ωB97M-V_spin_on_the_centre": 2.9, "most_positive_proton": {"on": "O", "ωB97M-V_charge_e": 0.442, "B3LYP-D4_bond_length_Å": 0.972}, "ωB97M-V_levels_eV": {"highest filled": -9.783, "lowest empty": 0.575}, "ωB97M-V_dipole_D": 16.42, "ωB97M-V_SMD_solvation_energy_kJ_per_mol": -228.1, "B3LYP-D4_zero_point_energy_kJ_per_mol": 376.7, "symmetry_number": 1, "searched": {"relaxations by the learned potential": 220, "constitutions ranked by DFT": 23, "forms that DFT began to relax": 10}, "other_forms": [{"form": "[Cr(C₃H₂O₄)(OH)(H₂O)₄]", "spin": "quartet", "shape": "octahedral", "donors": {"carboxyl O of C₃H₂O₄": 1, "OH": 1, "H₂O": 4}, "free_energy_above_it_with_no_outer_waters_kJ_per_mol": {"ωB97M-V": 37.3, "PBE0-D3(BJ)": 34.2, "r²SCAN-D4": 32.7, "LC-ωPBE-D3(BJ)": 39.8}}], "B3LYP-D4_harmonic_wavenumbers_cm⁻¹": "53 62 85 101 114 120 149 156 162 173 176 189 222 242 261 274 315 328 362 382 389 432 462 478 485 495 562 575 646 661 666 670 739 807 817 958 968 982 1168 1299 1326 1393 1404 1572 1582 1586 1629 1656 3048 3162 3733 3734 3741 3797 3806 3810 3814", "B3LYP-D4_atoms_Å": "Cr 0.000 0.000 0.000; O -1.665 0.910 -0.371; C -1.838 2.060 -0.945; O -2.964 2.496 -1.209; C -0.605 2.899 -1.254; C 0.583 2.169 -1.868; O 0.911 1.017 -1.376; O 1.220 2.695 -2.787; H -0.885 3.747 -1.888; H -0.253 3.302 -0.287; O 1.721 -1.140 0.216; O -0.910 -1.297 1.341; O -0.566 -1.433 -1.446; O 0.513 1.089 1.442; H -0.069 1.852 1.574; H -1.652 -1.827 1.002; H -1.184 -1.103 -2.120; H 1.807 -1.611 1.062; H -1.226 -0.874 2.157; H 0.167 -1.840 -1.938; H 2.551 -0.648 0.100", "its_clusters_with_outer_waters": [{"hydrogen_bonds_given_to_the_outer_waters": 7, "hydrogen_bonds_taken_from_them": 6, "ωB97M-V_charge_on_them_e": 0.08, "B3LYP-D4_bonds_to_the_centre_Å": {"carboxyl O of C₃H₂O₄": [1.951, 1.97], "OH": [1.912], "H₂O": [2.026, 2.028, 2.089]}, "ωB97M-V_chemical_potential_less_that_with_no_outer_waters_kJ_per_mol": -46.6}], "the_first_cluster's_B3LYP-D4_atoms_Å": "Cr 0.000 0.000 0.000; O -1.330 1.300 -0.652; C -1.137 2.451 -1.205; O -2.067 3.094 -1.717; C 0.263 3.039 -1.193; C 1.373 2.075 -1.578; O 1.378 0.911 -1.039; O 2.258 2.431 -2.376; H 0.296 3.929 -1.829; H 0.466 3.349 -0.152; O 1.464 -1.332 0.436; O -1.474 -1.036 0.930; O -0.385 -1.193 -1.671; O 0.350 0.964 1.614; H -0.464 1.389 1.952; H -1.677 -1.933 0.581; H -0.959 -0.793 -2.392; H 1.367 -2.031 1.154; H -1.571 -1.047 1.920; H 0.472 -1.480 -2.077; H 1.863 -1.736 -0.367; O -3.992 1.341 -2.590; H -4.358 0.960 -1.775; H -3.382 2.043 -2.255; O 2.158 -1.922 -2.167; H 2.434 -2.742 -2.602; H 2.726 -1.199 -2.546; O -3.830 1.077 0.515; H -3.960 0.143 0.740; H -2.975 1.089 0.026; O -2.208 1.782 2.787; H -2.828 1.640 2.041; H -2.160 0.901 3.211; O -1.921 -0.179 -3.560; H -2.713 0.309 -3.215; H -2.275 -0.858 -4.154; O 2.474 2.609 1.686; H 1.676 2.013 1.657; H 2.682 2.696 2.627; O 0.925 -0.541 3.716; H 1.420 -0.038 4.379; H 0.797 0.066 2.923; O 1.276 -2.973 2.459; H 1.152 -2.220 3.079; H 0.410 -3.445 2.411; O -1.734 -0.894 3.593; H -0.783 -0.852 3.865; H -2.147 -1.595 4.118; O -1.065 -4.363 2.052; H -1.292 -4.068 1.144; H -1.804 -4.058 2.601; O 3.621 0.146 -3.186; H 3.191 0.981 -2.874; H 4.519 0.176 -2.822; O -1.654 -3.367 -0.506; H -2.502 -3.563 -0.931; H -1.190 -2.738 -1.106"}], "run_times": ["a search by a learned potential (OrbMol-v2, with a cheap continuum), with single points and forces by B3LYP-D4 in C-PCM water in PySCF, 3 runs (24 to 25 atoms): 748 to 853 s each on 16 vCPUs (AMD EPYC).", "relaxation of the likeliest forms by B3LYP-D4 in C-PCM water, in PySCF, 2 runs (24 to 25 atoms): 1,427 to 2,248 s each on 16 vCPUs (AMD EPYC, Intel Xeon).", "a search by a learned potential (OrbMol-v2, with a cheap continuum), with single points by B3LYP-D4 in C-PCM water in PySCF (3 atoms): 18 s on 8 vCPUs (AMD EPYC).", "relaxation of the likeliest forms by B3LYP-D4 in C-PCM water, in PySCF (3 atoms): 17 s on 4 vCPUs (AMD EPYC).", "vibrations by B3LYP-D4 in C-PCM water, in PySCF (3 atoms): 5 s on 4 vCPUs (AMD EPYC).", "def2-TZVPD single points in PySCF, in four functionals in SMD water, and in ωB97M-V also in C-PCM and a vacuum, 8 runs (3 to 24 atoms): 11 to 1,653 s each on 4 vCPUs (AMD EPYC, Intel Xeon).", "def2-TZVPD single points in PySCF, in four functionals in SMD water, and in ωB97M-V also in C-PCM and a vacuum (25 atoms): 1,091 s on 8 vCPUs (AMD EPYC).", "vibrations by B3LYP-D4 in C-PCM water, in PySCF, 4 runs (21 to 25 atoms): 960 to 1,322 s each on 16 vCPUs (AMD EPYC, Intel Xeon).", "a search of outer waters by a learned potential (OrbMol-v2, with a cheap continuum), 2 runs (57 to 58 atoms): 1,324 to 1,398 s each on 32 vCPUs (AMD EPYC).", "relaxation with outer waters by B3LYP-D4 in C-PCM water, in PySCF, 2 runs (57 to 58 atoms): 1,090 to 1,207 s each on 32 vCPUs (AMD EPYC, Intel Xeon).", "vibrations with outer waters by B3LYP-D4 in C-PCM water, in PySCF, 8 runs (57 to 58 atoms): 1,930 to 5,276 s each on 32 vCPUs (AMD EPYC, Intel Xeon).", "def2-TZVPD single points in PySCF, in three functionals in SMD water, 2 runs (57 to 58 atoms): 1,312 to 1,390 s each on 32 vCPUs (AMD EPYC)."]}